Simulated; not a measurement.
{"formula": "Zn2InGaO5", "space_group": "P6_3/mmc", "property": "surface energy and band edges", "of": {"face": "(1 0 -1 1)", "terminations": ["In, with O at 0.46 Å beneath it as cut", "O, with O at 0.15 Å and Ga at 0.25 Å beneath it as cut"]}, "method": {"name": "r²SCAN on a slab", "program": "dft"}, "notes": ["The cut breaks 6.7 In–O (2.19 Å), 5.4 Zn–O (2.00 Å) and 2.7 Ga–O (1.91 Å) bonds per nm², for the two new faces together.", "The slab's two sides differ, so its energy and stress are their means, and any pair of numbers is in the order of the terminations.", "The slab is bare and stoichiometric. A learned potential (PET-OMat) chose its cut.", "The remaining notes are on the crystal's structure and ground state.", "The gap of an oxide of Zn, Cd, In or tetravalent Sn in r²SCAN is often half the real one."], "caution": "Some of these results are doubtful; see the notes after them.", "values": {"mean_surface_energy_J_per_m2": null, "ionisation_energy_eV": null, "electron_affinity_eV": null}, "structure": {"cell": {"a": 3.3, "c": 22.372}, "sites": [["Zn", "4f", "1/3", "2/3", 0.1357], ["In", "2a", 0, 0, 0], ["Ga", "2b", 0, 0, 0.25], ["O", "2c", "1/3", "2/3", 0.25], ["O", "4e", 0, 0, 0.1623], ["O", "4f", "1/3", "2/3", 0.0482]], "relaxed_in": "r²SCAN", "starting_structure": "a calculated one from the Materials Project", "slab": {"atoms": 108, "thickness_A": 17.0, "surface_cell": {"a": 3.3, "b": 22.61, "gamma": 85.8}}}, "ground_state": {"method": "r²SCAN", "program": "dft", "energy_above_hull_meV_per_atom": 16, "magnetic_order": "none"}, "notes_on_the_results": {"notes": ["As cut, the slab has an electric field inside, from a polar cut or from charge that passes between its sides, and it wasn't relaxed. Another termination of this face needn't have one. Such a field tilts a slab's levels, and makes its energy depend on its thickness. So its figures are unreliable, and none is given as a value."], "on_the_method": {"known_error": "None applies, since it gives no value."}}, "run_times": {"this_property": ["The learned potential PET-OMat, first guess at the structure, which DFT may not use (18 atoms): 11 s on 4 vCPUs (AMD EPYC).", "The learned potential PET-OMat, screening and relaxations of candidate slabs, 5 runs: from 55 s (at most 128 atoms, 1 face) to 4.7 min (at most 200 atoms, 5 faces) on 16 vCPUs, summing to 14 min.", "r²SCAN relaxation in a fixed cell, 6 runs (cell with vacuum): from 32 s (72 atoms, 5 k-points, 5 steps) to 1.9 min (198 atoms, 3 k-points, 5 steps) on 16 vCPUs, summing to 5.9 min.", "r²SCAN single point, 6 runs: from 12 s (18 atoms, 60 k-points) to 62 s (72 atoms, 4 k-points, cell with vacuum) on 4 vCPUs, summing to 3.4 min.", "r²SCAN single point, 12 runs: from 25 s (72 atoms, 7 k-points, cell with vacuum) to 8.0 min (108 atoms, 51 k-points, cell with vacuum) on 16 vCPUs (AMD EPYC), summing to 24 min.", "r²SCAN single point with band energies, 3 runs (cell with vacuum): from 79 s (108 atoms, 7 k-points, bands at 16 k-points) to 3.4 min (198 atoms, 4 k-points, bands at 13 k-points) on 16 vCPUs (AMD EPYC), summing to 6.2 min.", "r²SCAN single point with band energies (18 atoms, 49 k-points, bands at 1 k-point): 12 s on 4 vCPUs (AMD EPYC).", "HSE06 single point with band energies (18 atoms, 49 k-points, bands at 3 k-points): 29 s on 16 vCPUs (AMD EPYC).", "HSE06 single point (72 atoms, 4 k-points, cell with vacuum): 18 min on 16 vCPUs (AMD EPYC).", "HSE06 single point (126 atoms, 3 k-points, cell with vacuum): 38 min on 32 vCPUs (Intel Xeon).", "HSE06 single point, unfinished (72 atoms, 4 k-points, cell with vacuum): 6.7 h on 16 vCPUs (AMD EPYC).", "Together these used 146 vCPU-hours.", "These runs were for 5 cuts of its faces together."]}}